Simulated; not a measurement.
{"formula": "LaOs4Sb12", "space_group": "Im-3", "property": "relaxed structure and ground state", "method": {"name": "vdW-DF-cx", "program": "VASP 6.6.1", "in_general": "The crystal is relaxed with density functional theory in VASP, a plane-wave PAW code, using vdW-DF-cx, a nonlocal van der Waals functional, with spin. DFT starts from a learned potential's guess (PET-MAD or PET-OMat) where that lies near the starting structure, and from the starting structure too where the guess goes far. A few collinear magnetic orders are tried wherever a moment survives, and the relaxation keeps the starting symmetry unless such an order lowers it. All this is at 0 K, for perfectly ordered crystals, without zero-point energy, spin–orbit coupling or a Hubbard U. VASP gives the energies, forces and stresses, and our own optimiser moves the atoms and the cell, with the stress corrected for the finite cutoff."}, "values": {"volume_Å3_per_atom": 23.91, "density_g_per_cm3": 9.65, "formation_energy_eV_per_atom": -0.182, "band_gap_eV": 0.0, "magnetic_order": "none"}, "structure": {"cell": {"a": 9.332}, "sites": [["La", "2a", 0, 0, 0], ["Os", "8c", 0.25, 0.25, 0.25], ["Sb", "24g", 0, 0.1571, 0.3401]], "relaxed_in": "vdW-DF-cx", "starting_structure": "a calculated one from the Materials Project", "before_relaxation": {"space_group": "Im-3", "cell": {"a": 9.366}, "sites": [["La", "2a", 0, 0, 0], ["Os", "8c", 0.25, 0.25, 0.25], ["Sb", "24g", 0, 0.1574, 0.3404]]}}, "notes_on_the_results": {"notes": ["Relaxed LaOs₄Sb₁₂: space group Im-3, 17 atoms in the primitive cell, 23.91 Å³ per atom, 9.65 g/cm³", "Neighbours: La has 12 Sb at 3.50 Å [distorted icosahedron]. Os has 6 Sb at 2.63 Å [octahedron, angles 84 to 96°]. Sb has 2 Os at 2.63 Å (125° apart), 2 Sb at 2.93 and 2.98 Å and 1 La at 3.50 Å.", "Formation energy: −0.182 eV per atom, from double hcp La (space group P6_3/mmc), hcp Os (space group P6_3/mmc) and rhombohedral Sb (space group R-3m).", "Magnetism: no moments survive from a start with parallel spins.", "Band gap (vdW-DF-cx): none, so it is a metal. Its Fermi level lies about 0.5 eV below a gap of about 0.6 eV, with 1 hole between them for every 17 atoms."]}, "run_times": {"this_calculation": ["VASP, vdW-DF-cx single point, 2 runs (17 atoms): 1.9 min (3×3×3 k-mesh, spin-polarised, light settings) and 3.4 min (5×5×5 k-mesh) on 32 vCPUs (Intel Xeon).", "The learned potential PET-OMat, finite-difference Hessian to precondition DFT's relaxation (17 atoms): 12 s on 4 vCPUs (AMD EPYC).", "VASP, vdW-DF-cx relaxation (17 atoms, 4×4×4 k-mesh, 3 steps): 6.0 min on 32 vCPUs (Intel Xeon).", "VASP, vdW-DF-cx single point with band energies (17 atoms, 5×5×5 k-mesh, bands at 23 k-points): 5.7 min on 32 vCPUs (AMD EPYC).", "Together these used 9.1 vCPU-hours."]}}